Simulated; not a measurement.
{"formula": "Mo3Ga", "space_group": "Pm-3n", "property": "relaxed structure and formation energy", "method": {"name": "r²SCAN", "program": "dft", "known_error": "On alloys and other crystals with few anions or none in our tests, it missed measured formation enthalpies by 0.05 eV per atom and volumes by 1.5% on average."}, "notes": ["A learned potential took the relaxation's first steps, and DFT finished it. No distortion of lower symmetry was looked for, except any that an order of spins or orbitals brings, so the crystal may be unstable against one.", "The hull is built from a list of measured and predicted phases of these elements, in the same method. Most of those were relaxed by a learned potential and then loosely by DFT, which in a few left the potential's cell as it was.", "In our tests the cohesive energies of 22 transition metals missed by 0.4 eV per atom on average, and a compound carries its elements' errors in proportion.", "The states at the Fermi level are averaged over about 0.1 eV.", "The formation energy is relative to bcc Mo and α-Ga.", "Our list of phases has no other structure of this formula, so none was compared."], "values": {"formation_energy_eV_per_atom": -0.187, "energy_above_hull_meV_per_atom": 0, "cohesive_energy_eV_per_atom": 5.12, "band_gap_eV": 0.0, "states_at_fermi_level_per_eV_per_atom": 0.44, "unenhanced_sommerfeld_coefficient_mJ_per_K2_per_mol_of_atoms": 1.04, "density_g_per_cm3": 9.86, "volume_Å3_per_atom": 15.06, "magnetic_order": "none", "dimensions_of_bonding": 3, "is_polar": false, "nearest_neighbours_Å": {"Mo–Mo": 2.47, "Mo–Ga": 2.76}, "neighbours": {"Mo": "10 Mo (2 at 2.47 and 8 at 3.02 Å) and 4 Ga at 2.76 Å", "Ga": "12 Mo at 2.76 Å [icosahedron]"}, "lowest_mixture_of_other_formulas": [{"formula": "Mo", "share_of_atoms": 0.625}, {"formula": "MoGa2", "space_group": "Cmcm", "share_of_atoms": 0.375, "formation_energy_eV_per_atom": -0.184, "structure_is_from": "Alexandria"}], "energy_above_that_mixture_meV_per_atom": -118}, "measured": ["Measured at 300 K: a = 4.945 Å (Routledge et al., Chemistry of Materials, 2021; COD 4003990). The relaxed volume is 0.4% smaller.", "The measured enthalpy of formation is −0.172 ± 0.026 eV per atom, by direct synthesis calorimetry, taken here to be of the form with space group Pm-3n (Meschel and Kleppa, Journal of Alloys and Compounds, 2000).", "The measured superconducting critical temperature is 0.76 K (quoted by Alekseevskiĭ, Soviet Physics Uspekhi, 1968).", "A measured enthalpy of formation is usually for about 298 K, and from the elements in their standard states. It includes zero-point motion and the heat that the compound and its elements take up from 0 K, which a calculated formation energy leaves out.", "Measured: band gap 0 eV (A15, a metal, no gap).", "Measured: formation enthalpy -66.4 kJ/mol (powder, high-temperature direct synthesis calorimetry).", "Measured: formation enthalpy -66.4 kJ/mol, or -0.172 eV/atom (powder, high-temperature direct synthesis calorimetry).", "Measured: volume 15.06 Å³/atom (40 K, diffraction).", "Measured: volume 15.06 Å³/atom (65 K, diffraction).", "Measured: volume 15.06 Å³/atom (30 K, diffraction)."], "structure": {"cell": {"a": 4.939}, "sites": [["Mo", "6c", 0.25, 0, 0.5], ["Ga", "2a", 0, 0, 0]], "relaxed_in": "r²SCAN", "before_relaxation": {"source": "a measured one from the Crystallography Open Database", "space_group": "Pm-3n", "cell": {"a": 4.945}, "sites": [["Mo", "6c", 0.25, 0, 0.5], ["Ga", "2a", 0, 0, 0]]}}, "notes_on_the_results": {"notes": ["The relaxed crystal is itself among the listed phases, one from the Materials Project, and the Materials Project or the COD lists a sample in its space group.", "No lower state came from starting with parallel spins."]}, "run_times": {"relaxation_and_ground_state": ["r²SCAN single point, 5 runs (8 atoms): from 2 s (256 k-points, light settings) to 12 s (256 k-points, spin-polarised, light settings) on 4 vCPUs, summing to 44 s.", "r²SCAN relaxation (8 atoms, 500 k-points, 4 steps): 28 s on 4 vCPUs (Intel Xeon 6975P-C).", "r²SCAN single point with band energies (8 atoms, 500 k-points, bands at 100 k-points): 3 s on 16 vCPUs (AMD EPYC).", "Together these used 5.6 vCPU-minutes."]}}